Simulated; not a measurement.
{"compound": "Fe2(C4H14NSi2)4", "formula": "C16H56Fe2N4Si8", "g_per_mol": 641.0, "ligands_with_charges_guessed_from_their_bond_lengths": {"C4H14NSi2": "C[SiH](C)[N-][SiH](C)C, bound 2 by 1 N, 2 by 1 N to 2 metal atoms"}, "crystal": "The start is a measured structure (at 123 K, Thomas Deschner et al., 2011, doi:10.1021/ic200788f; COD 4325811). As it's used here, it's in P-1 and is made of molecules, with 1 C16H56Fe2N4Si8 in a primitive cell.", "method": "Plane-wave PAW DFT in VASP 6.6.1, at 520 eV, without spin–orbit coupling. rev-vdW-DF2 relaxed the crystal, with its cell and in its starting symmetry unless a mode at Γ proved clearly unstable, and the free molecule. r²SCAN-D4, r²SCAN+rVV10 and, in all but the dearest crystals, PBE0-D4 are single points on those structures. The compound is taken to stay this crystal and to evaporate whole: melting, other crystal forms, the loss of a ligand and decomposition weren't calculated, so a value doesn't show that it can be sublimed. Each molecule is in a cube that keeps it over 9 Å from its images, with a dipole correction. The crystal's k-mesh is 2×2×2 for its energies, in a primitive cell of 8.4×9.7×11.9 Å. PBE0's exact exchange is cut off at 7 Å in both phases. No other size of molecule was tried in the vapour. Every method shares rev-vdW-DF2's harmonic vibrations. The crystal has no thermal expansion or disorder, which overstates the entropy of sublimation and the pressure. The gas is ideal, with one conformer and any mirror image. Above its melting point the real pressure is the liquid's, which is lower. The vibrations come from finite differences, of 0.007 Å in the gas and 0.007 Å in the crystal, in a cell of 258 atoms at one k-point, with Phonopy and no dipole–dipole correction. Imaginary modes count as real, and none as under 8 cm⁻¹. By our own approximation, each group that can turn has a weak further spring, so that its entropy tends to a free rotor's and doesn't grow without limit.", "known_errors": ["In a check against measurements, rev-vdW-DF2 met our marks for enthalpies and temperatures, but missed our mark for changes between like compounds. They're mostly halides, carbonyls, cyclopentadienyls and β-diketonates, with no amide or alkoxide. Some vibrations, single points and gases' shapes were redone after its first scores.", "On 69 measured crystals the enthalpy's mean error was 13% in rev-vdW-DF2, 13% in r²SCAN-D4, 19% in r²SCAN+rVV10 and 11% in PBE0-D4, with biases of +8%, +3%, +17% and +3%. Part of that is the measurements', as two of one compound differ by 13% on average, in the 39 that have several. In rev-vdW-DF2 the change between 92 like pairs was off by 14 kJ/mol (81% of its mean size), with the right sign in 40 of the 53 changes of 10 kJ/mol or more.", "On 29, the kelvins at which a measured pressure is reached were off by 8%, 12%, 8% and 12%, in that order of methods, and the pressures by a mean 1.0, 1.6, 1.0 and 1.7 powers of ten. For the 16 metal-organics, hypothetical packings included, log10 of the calculated pressure over the measured one averaged +1.2, +1.9, +0.1 and +2.4, and 9 M(acac)3's entropies of sublimation were 12 to 20% too high, which r²SCAN+rVV10's high enthalpies offset.", "Hypothetical packings were off by 24% in 25 enthalpies and 15% in 6 temperatures, in rev-vdW-DF2. The worst temperature, ZrBr4's, was off by -44%.", "A second DFT program, our DFT code, repeated 44 early crystals' static energies on the same structures. It differed by a mean 1.5% in r²SCAN+rVV10, but was always lower in rev-vdW-DF2: by 4 to 7% for compounds with carbon, and by up to 18% for halides.", "In small crystals, 680 eV (six tested) or finer grids (five) moved the static energies by 0.6% at most. Another 3 Å on the least vacuum and the mesh's least repeat (eleven) moved them by up to 0.3%, or 2% in SbI3. A larger cell for the vibrations moved six crystals' entropies by up to 1.6%, and their lowest optical modes by up to 7%, but in 39 whose first cell had forces of over 0.04 eV/Å it moved the entropy by up to 6%, and in 17 of those a low mode by 10 to 58%. ", "For a random 30 early molecules of over 35 atoms, a longer search of the gas's shapes, from another seed, gained at most 0.6 kJ/mol (0.3% of the static energy). "], "spin": {"net_unpaired_electrons": "0 (opposed spins)", "about": "The lowest that a first search found in r²SCAN, for the molecule in its starting shape. It's held in both phases, with the crystal's molecules parallel. The others may differ in a metal's own spin, and so needn't be a ladder of couplings. A second search started with some metals' moments reversed or lowered, and the others are the lowest from both. The monomer's spin was chosen separately.", "others_in_kJ_per_mol_above_it": {"8": 39, "2 (partly opposed)": 105, "6": 108, "4": 148, "10": 411, "0": 474}}, "sublimation": [{"change": "Fe2(C4H14NSi2)4, crystal → Fe2(C4H14NSi2)4, gas", "static_energy_kJ_per_mol": {"rev-vdW-DF2": 167.9, "r²SCAN-D4": 148.1, "r²SCAN+rVV10": 166.6, "PBE0-D4": 149.2, "range": "19.8 kJ/mol, 13% of their mean size"}, "enthalpy_at_298_K_kJ_per_mol": {"rev-vdW-DF2": 163.8, "r²SCAN-D4": 144.1, "r²SCAN+rVV10": 162.5, "PBE0-D4": 145.1, "range": "19.7 kJ/mol, 13% of their mean size"}, "entropy_at_298_K_and_1_bar_J_per_mol_K": 282, "zero_point_change_kJ_per_mol": -4.7}, {"change": "1/2 Fe2(C4H14NSi2)4, crystal → FeC8H28N2Si4 (the monomer), gas", "static_energy_kJ_per_mol": {"rev-vdW-DF2": 189.6, "r²SCAN-D4": 175.3, "r²SCAN+rVV10": 187.2, "PBE0-D4": 171.1, "range": "18.5 kJ/mol, 10% of their mean size"}, "enthalpy_at_298_K_kJ_per_mol": {"rev-vdW-DF2": 182.3, "r²SCAN-D4": 167.9, "r²SCAN+rVV10": 179.9, "PBE0-D4": 163.8, "range": "18.5 kJ/mol, 11% of their mean size"}, "entropy_at_298_K_and_1_bar_J_per_mol_K": 314, "zero_point_change_kJ_per_mol": -9.4}], "vapour_pressure_over_the_crystal": {"°C": [25, 150, 200, 250], "log10_Pa": {"r²SCAN-D4": [-5.5, 1.9, 3.8, 5.3], "r²SCAN+rVV10": [-8.7, -0.3, 1.9, 3.7], "PBE0-D4": [-5.7, 1.9, 3.8, 5.3]}, "K_at_which_it_is_133_Pa_(1_Torr)": {"rev-vdW-DF2": 484, "r²SCAN-D4": 428, "r²SCAN+rVV10": 479, "PBE0-D4": 429, "range": "56 K, 12% of their mean size"}, "share_of_the_molecules_there": {"Fe2(C4H14NSi2)4": {"rev-vdW-DF2": 0.66, "r²SCAN-D4": 0.94, "r²SCAN+rVV10": 0.61, "PBE0-D4": 0.79}, "FeC8H28N2Si4 (the monomer)": {"rev-vdW-DF2": 0.34, "r²SCAN-D4": 0.057, "r²SCAN+rVV10": 0.39, "PBE0-D4": 0.21}}}, "parts_of_the_first_static_energy_kJ_per_mol": {"parting_the_rigid_molecules_in_rev-vdW-DF2": 186.2, "their_relaxing_in_the_gas_in_rev-vdW-DF2": -18.4, "the_D4_term_of_r²SCAN-D4": 112.4, "the_D4_term_of_PBE0-D4": 177.1}, "in_rev-vdW-DF2": {"mean_bonds_Å": {"measured": {"Fe–N": 1.99, "Fe to Fe (bridged, and perhaps no bond)": 2.673}, "relaxed_crystal": {"Fe–N": 1.946, "Fe to Fe (bridged, and perhaps no bond)": 2.476}, "gas": {"Fe–N": 1.965, "Fe to Fe (bridged, and perhaps no bond)": 2.487}}, "crystal": {"density_g_per_cm3": 1.247, "short_contacts_between_molecules_Å": {"Si···Si": 4.12, "H···H": 2.26, "Si···H": 3.28}, "lowest_optical_modes_at_Γ_cm-1": "34 38 43 46 50 52 53 59 65 68 70 75", "space_group": "P-1", "hall_symbol": "-P 1", "cell_Å_and_degrees": [8.413, 9.745, 11.945, 93.077, 108.066, 111.066], "fractional_sites": "Fe 0.0782 0.0683 0.1050; Si 0.1603 0.3433 0.2875; Si 0.3321 0.1153 0.3654; Si 0.6719 0.8887 0.0345; Si 0.9037 0.7024 0.0813; N 0.1938 0.1806 0.2620; N 0.8787 0.8692 0.0425; C 0.0750 0.3526 0.4150; C 0.3712 0.5175 0.3136; C 0.2714 0.0890 0.5038; C 0.5812 0.2388 0.4094; C 0.6628 0.9252 0.1878; C 0.4722 0.7192 0.9348; C 0.8666 0.6670 0.2263; C 0.1303 0.7031 0.0924; H 0.0301 0.4460 0.4151; H 0.1806 0.3713 0.5032; H 0.9581 0.2486 0.4065; H 0.4191 0.5174 0.2375; H 0.4827 0.5248 0.3954; H 0.3441 0.6192 0.3239; H 0.1300 0.0074 0.4813; H 0.2848 0.1944 0.5520; H 0.3623 0.0469 0.5664; H 0.6276 0.2380 0.3328; H 0.6654 0.2012 0.4814; H 0.6091 0.3557 0.4428; H 0.6159 0.8214 0.2226; H 0.5671 0.9793 0.1847; H 0.7980 0.9999 0.2520; H 0.4966 0.6872 0.8536; H 0.3479 0.7424 0.9066; H 0.4452 0.6227 0.9806; H 0.7257 0.6422 0.2208; H 0.9587 0.7634 0.2996; H 0.8968 0.5689 0.2504; H 0.1605 0.7255 0.0105; H 0.1289 0.5915 0.1057; H 0.2410 0.7865 0.1690; H 0.0153 0.3469 0.1771; H 0.3056 0.9633 0.3082; H 0.6740 0.0226 0.9780; H 0.7582 0.5778 0.9820"}, "gas": {"Fe2(C4H14NSi2)4": {"search": "The learned potential OrbMol-v2 relaxed 40 shaken starts, with any groups turned, and no other isomer tried. DFT relaxed the shape that it has in the crystal's start, and the potential's lowest. The second ended lower, by 3.0 kJ/mol.", "ligand_atoms_at_bonding_distance": "Fe has 3 N; Fe has 1 H and 3 N", "dipole_D_in_r²SCAN": 1.1, "symmetry_within_0.3_Å": {"symmetry_number": 1, "is_chiral": true}, "lowest_modes_cm-1": "19 22 24 31 36 43 47 51 55 57 62 63", "structure_Å": "Fe 0.856 -0.614 0.564; Fe -0.709 0.681 -0.870; Si 3.781 -1.449 1.232; Si 1.374 -2.456 2.917; Si -2.790 2.927 -0.179; Si -2.667 1.646 -2.983; Si 1.500 1.898 -1.215; Si 0.927 2.194 1.850; Si -2.125 -1.782 0.363; Si 0.002 -2.252 -1.854; N 2.096 -1.555 1.626; N -2.152 1.804 -1.333; N 0.901 1.316 0.318; N -0.666 -1.277 -0.523; C 4.901 -1.809 2.705; C 4.262 -2.606 -0.174; C 1.848 -1.819 4.625; C 1.754 -4.299 2.819; C -4.294 2.230 0.715; C -3.243 4.589 -0.948; C -4.543 1.684 -3.173; C -1.906 2.971 -4.083; C 3.199 1.320 -1.738; C 1.304 3.743 -1.447; C 2.633 2.109 2.629; C -0.353 1.506 3.034; C -3.688 -1.437 -0.617; C -2.079 -3.608 0.805; C 0.830 -3.818 -1.226; C -1.317 -2.728 -3.103; H 5.955 -1.728 2.389; H 4.753 -2.825 3.105; H 4.742 -1.093 3.525; H 3.681 -2.397 -1.086; H 4.093 -3.661 0.097; H 5.331 -2.487 -0.420; H 1.693 -0.731 4.703; H 2.901 -2.030 4.863; H 1.224 -2.304 5.394; H 1.423 -4.728 1.860; H 1.248 -4.848 3.630; H 2.836 -4.488 2.913; H -4.664 2.944 1.469; H -5.116 2.021 0.012; H -4.046 1.289 1.233; H -4.042 4.501 -1.701; H -3.600 5.276 -0.163; H -2.371 5.057 -1.432; H -5.024 0.877 -2.598; H -4.971 2.642 -2.836; H -4.817 1.552 -4.232; H -0.807 2.953 -4.011; H -2.179 2.808 -5.139; H -2.248 3.977 -3.795; H 3.974 1.711 -1.059; H 3.417 1.682 -2.756; H 3.272 0.223 -1.736; H 0.292 4.072 -1.167; H 1.479 4.012 -2.501; H 2.029 4.300 -0.832; H 3.416 2.471 1.945; H 2.884 1.074 2.912; H 2.664 2.733 3.538; H -0.114 0.471 3.326; H -1.360 1.510 2.592; H -0.381 2.119 3.950; H -3.720 -2.007 -1.558; H -4.566 -1.725 -0.014; H -3.772 -0.368 -0.856; H -1.149 -3.894 1.316; H -2.919 -3.829 1.485; H -2.201 -4.242 -0.087; H 1.411 -4.278 -2.043; H 1.521 -3.604 -0.398; H 0.092 -4.557 -0.880; H -1.859 -1.851 -3.485; H -0.837 -3.234 -3.957; H -2.048 -3.430 -2.671; H 4.089 -0.052 0.778; H -0.117 -2.292 2.798; H -1.741 3.206 0.855; H -2.197 0.317 -3.503; H 0.513 1.171 -2.197; H 0.626 3.633 1.556; H -2.168 -0.965 1.618; H 1.036 -1.405 -2.533"}, "FeC8H28N2Si4 (the monomer)": {"search": "The learned potential OrbMol-v2 relaxed 72 shaken starts, with its groups turned and its ligands swung about the metal. DFT relaxed the shape that it has in the crystal's start, and the potential's lowest. The second ended lower, by 1.1 kJ/mol.", "net_unpaired_electrons": 4, "ligand_atoms_at_bonding_distance": "Fe has 2 N", "dipole_D_in_r²SCAN": 1.12, "symmetry_within_0.3_Å": {"symmetry_number": 1, "is_chiral": true}, "lowest_modes_cm-1": "11 14 15 21 22 48 53 58 63 76 90 127", "structure_Å": "Fe -0.155 0.012 0.053; Si 0.717 3.080 0.804; Si 0.335 0.476 2.589; Si -2.089 -1.206 -1.233; Si 0.783 -2.157 -2.220; N 0.320 1.443 1.172; N -0.375 -1.285 -1.288; C 2.579 3.351 0.814; C 0.023 3.527 -0.883; C -0.946 0.940 3.875; C 2.017 0.239 3.384; C -2.945 -2.785 -0.695; C -2.901 -0.501 -2.767; C 0.848 -3.966 -1.709; C 2.476 -1.373 -2.001; H 2.830 4.400 0.585; H 3.068 2.711 0.062; H 3.014 3.108 1.796; H -1.072 3.414 -0.905; H 0.447 2.873 -1.664; H 0.262 4.568 -1.152; H -0.972 0.211 4.701; H -1.949 0.997 3.428; H -0.710 1.928 4.303; H 2.359 1.184 3.838; H 2.767 -0.070 2.641; H 1.981 -0.521 4.181; H -4.020 -2.620 -0.521; H -2.499 -3.180 0.229; H -2.847 -3.556 -1.477; H -2.761 -1.188 -3.619; H -2.455 0.467 -3.040; H -3.983 -0.359 -2.622; H -0.133 -4.453 -1.833; H 1.137 -4.060 -0.650; H 1.579 -4.524 -2.315; H 2.783 -1.397 -0.942; H 2.475 -0.322 -2.330; H 3.242 -1.909 -2.584; H 0.113 3.992 1.839; H -0.087 -0.876 1.959; H -2.242 -0.172 -0.090; H 0.411 -2.106 -3.679"}}}, "doubts": ["Some of these results are doubtful; see the notes after them."], "notes_on_the_results": {"doubts": ["In the relaxed crystal Fe to Fe (bridged, and perhaps no bond) is over 4% from the measured length, so the spin, the functional or the measured structure may be wrong."]}, "run_times": ["r²SCAN single point on a molecule, to choose its spin, in VASP, 9 runs (86 atoms): 175 to 727 s each on 32 vCPUs (AMD EPYC, Intel Xeon).", "rev-vdW-DF2 relaxation of a crystal and its cell in VASP (86 atoms): 3,505 s on 16 vCPUs (AMD EPYC).", "rev-vdW-DF2 force constants of a crystal by finite differences in VASP, 38 runs (258 atoms): 2,022 to 7,179 s each on 32 vCPUs (AMD EPYC, Intel Xeon).", "phonons and free energies from the force constants, in Phonopy, 2 runs (86 atoms): 3 to 4 s each on 4 vCPUs (AMD EPYC, Intel Xeon).", "single points on a crystal, up to r²SCAN+rVV10, in VASP (86 atoms): 795 s on 16 vCPUs (AMD EPYC).", "single points on a crystal, up to PBE0, in VASP (86 atoms): 8,344 s on 32 vCPUs (AMD EPYC).", "rev-vdW-DF2 single point on a molecule in its crystal's shape, in VASP (86 atoms): 293 s on 32 vCPUs (AMD EPYC).", "a search of a molecule's shapes, with the learned potential OrbMol-v2, 3 runs (43 to 86 atoms): 200 to 512 s each on 8 vCPUs (Intel Xeon).", "rev-vdW-DF2 relaxation of a molecule in VASP, 2 runs (86 atoms): 3,326 to 13,862 s each on 32 vCPUs (Intel Xeon).", "rev-vdW-DF2 force constants of a molecule by finite differences in VASP, 24 runs (86 atoms): 2,045 to 4,773 s each on 32 vCPUs (AMD EPYC, Intel Xeon).", "single points on a molecule, up to r²SCAN+rVV10, in VASP (86 atoms): 1,498 s on 32 vCPUs (AMD EPYC).", "single points on a molecule, up to PBE0, in VASP (86 atoms): 1,790 s on 32 vCPUs (AMD EPYC).", "r²SCAN single point on a molecule, to choose its spin, in VASP, 3 runs (43 atoms): 112 to 228 s each on 16 vCPUs (AMD EPYC, Intel Xeon).", "rev-vdW-DF2 relaxation of a molecule in VASP, 2 runs (43 atoms): 6,696 to 8,474 s each on 16 vCPUs (AMD EPYC, Intel Xeon).", "rev-vdW-DF2 force constants of a molecule by finite differences in VASP, 6 runs (43 atoms): 4,074 to 5,692 s each on 16 vCPUs (AMD EPYC, Intel Xeon).", "single points on a molecule, up to r²SCAN+rVV10, in VASP (43 atoms): 3,864 s on 16 vCPUs (AMD EPYC).", "single points on a molecule, up to PBE0, in VASP (43 atoms): 4,586 s on 16 vCPUs (AMD EPYC)."]}